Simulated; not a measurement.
{"title": "the first reaction of Cl₂ near the Si–Si chain bond of (*Si)(*SiF)₂SiF, on Si(110), with one F on each top Si atom", "sort": "an etchant's first reaction at a bond", "process": "chemical etching, by neutral molecules or atoms in a vacuum, with no ions, light or solvent", "equation": "the surface + Cl₂(g) → Cl (on a further Si53 and its neighbour Si56) + Cl (on the site's own Si49), with the surface's Si53–Si56 parted", "notation": "A star marks an atom that is bound to the rest of the solid, a dot a dangling bond, and (g) one molecule or atom in the gas.", "surface": "Si(110), with one F on each top Si atom. It was made from the H-ended face, with F in place of each H.", "molecules": ["Cl₂, chlorine"], "method": {"slab": "The slab was cut from the bulk crystal, with 5 atomic layers and an H-capped back. The lowest layer and its H are held. For this record DFT relaxed all but the 24 held atoms of the slab's 84 (Si₆₀H₁₂F₁₂), in a periodic cell of 11.53 by 10.87 Å at 90° (1.25 nm²) that is 27.5 Å high. The cell's sides and the held atoms' places were set beforehand, with our DFT code, another plane-wave PAW code.", "dft": "Plane-wave PAW DFT in VASP 6.6.1, with a cutoff of 500 eV, a 2×2 mesh of k-points shifted from Γ by 0.5 and 0.5 of a step, Gaussian smearing of 0.01 eV and a dipole correction. Each gas is one molecule in a box, at the same cutoff. The PAW datasets are VASP's Cl_h, F_GW_new, H_GW and Si, whose projectors are applied in real space on slabs. Structures were converged on r²SCAN+rVV10's own forces, to 0.03 eV/Å unless a doubt says otherwise, by our optimiser, in which a learned potential only chooses the next point. Each energy is then a single point from a fresh start, with its total moment held at a whole number. Where a closed shell on a slab had orbitals that polarise easily, or a narrow gap, a start with opposed moments was tried too, and a triplet if that won, if the gap was narrow or, in r²SCAN+rVV10, if one atom had filled and empty levels close together. A molecule with a small gap was tried at other total moments. Other methods began from r²SCAN+rVV10's moments, and on a slab kept an open shell's total. The lowest state is given, and that search can miss a lower one. The values in HSE06-D3(BJ), rev-vdW-DF2 and RPBE are such single points on r²SCAN+rVV10's structures, and not those methods' own minima or saddles. RPBE has no dispersion term, so can put a state that dispersion binds, as it does a large adsorbed molecule, far too high. The values on a finer k-mesh are single points on the same structures. Short launches in RPBE start each run, seed its spins, and print the charges of r²SCAN+rVV10's orbitals, which they then hold still. Their energies and forces, of which VASP can warn, aren't used. HSE06's exact exchange is on VASP's coarser grid (PRECFOCK = Fast), which by an estimate puts about 1% of such cases off by 0.02 to 0.05 eV, or over 10% of a small value.", "search": "Paths were searched with the potential PET-MAD (PET-MAD-S 1.6, learned from r²SCAN without spin), with D3(BJ) added. From 5 choices of reacting atoms it relaxed 96 poses with the bonds half made, tried to climb from 17 of them to saddles, and drove the bonds from 10 other starts, and found 13 paths, repeats included. The choices were of these sorts: end on; side on. 5 of the lowest paths were then tried in DFT. The record gives one that runs downhill from the gas if there is one, and otherwise the lowest, preferring those without side reactions. Each saddle has a negative curvature in DFT, and was followed down on both sides. A lower path, or another reaction altogether, may exist. Any barrier between the gas and the path's start wasn't searched for in DFT. Beside those counts, a second search from 37 new starts, with another learned potential, offered DFT two further paths. Paths that begin after some other reaction were refused.", "zero_point_terms": "They are harmonic, from the vibrations of 10 atoms at and around the reacting bonds, with all the others held. DFT's are from central differences of 0.03 Å, which soften the turning of an X–H, so that a free H₂'s or HF's reads up to about 200i cm⁻¹. "}, "known_errors": ["Where 17 saddles from the same search were set against experiments, mostly for small molecules on silicon and metals, r²SCAN+rVV10's energy from the gas was off by 0.38 eV on average (70% of their mean size), and too low in 16. Against seven measured activation energies of eliminations from silanes, halodisilanes and germanes in the gas, r²SCAN+rVV10 with zero-point terms was off by 0.18 eV on average (8%), and missed our mark on the changes between like reactions (0.28 eV off, or about 100% of their mean size). On those molecules ωB97M-V (7%) and CCSD(T) (5%) met our marks. The highest step of one atom's removal didn't predict the measured activation energies of eight whole etches of Si and SiO₂, and missed our mark. Three of those, all by halogens or their atoms, had a stage for which no path to a stable product was found, and the other five were off by 0.8 eV on average (about 80%). These checks, and any counts of repeated searches, are from calculations in our DFT code, another code. The quickest 26 of 28 steps that were searched afresh in both codes had the same sort of outcome, though in one a search found only a part of the path. Their r²SCAN+rVV10 barriers and other energies differed by a mean 0.018 eV (under 2%), and by at most 0.05 eV but for two reaction energies (0.13 and 0.28 eV), whose searches probably found different products. The other 2 weren't compared.", "In a random 44 steps with a whole barrier, a harder search from another seed moved that by a mean 0.04 eV (3%), and lowered no highest saddle by over 0.05 eV, but in two it found only a barrier 0.3 or 0.5 eV (5 or 48%) higher. Of eight with a partial or stray path, it lowered one by 1.05 eV (75% of those barriers' mean). Of 11 with no barrier, it gave a saddle in one. ", "Energies are electronic ones, extrapolated to no smearing, with no zero-point, thermal or entropy terms and no spin–orbit coupling. They hold for this slab and coverage, and the slab's size wasn't varied for this case.", "Only this bond was searched, so the etchant may react more easily at another. "], "doubts": ["Some of these results are doubtful; see the notes after them."], "reacting_bonds": {"mechanism_searched": "A search for the cleavage of just this bond found no path from the whole etchant and surface. So this one asked only for one Cl–Cl bond's parting beside it, and the equation tells what followed.", "how_the_search_began": "side on", "bonds_to_break": ["Cl85–Cl86"], "pairs_that_the_search_drew_together": ["Si49–Cl85", "Si56–Cl86"], "bonds_free_to_break_or_stay": ["Si49–Si56"]}, "outcome": "One saddle was found on the path.", "values": [{"quantity": "barrier", "definition": "The energy of the saddle less that of the adsorbed complex. The path itself starts 0.62 eV above the latter, and no barrier between those two was calculated.", "eV": {"r²SCAN+rVV10": 0.68, "HSE06-D3(BJ)": 1.03, "rev-vdW-DF2": 0.7, "RPBE": 1.04, "r²SCAN+rVV10 on a finer k-mesh": 0.67}, "agreement": "The slab's 3 methods with dispersion span 0.35 eV, or 51% of r²SCAN+rVV10's value.", "zero_point_term_to_add_eV": {"r²SCAN+rVV10": 0.0}}, {"quantity": "saddle's energy from the gas", "definition": "The energy of the saddle less that of the reactants apart. It's negative where the saddle lies below the gas's level.", "eV": {"r²SCAN+rVV10": 0.41, "HSE06-D3(BJ)": 0.8, "rev-vdW-DF2": 0.47, "RPBE": 1.27, "r²SCAN+rVV10 on a finer k-mesh": 0.39}, "agreement": "The slab's 3 methods with dispersion agree on the sign, and span 0.39 eV, or 95% of r²SCAN+rVV10's value. RPBE, without dispersion, has the same sign as r²SCAN+rVV10.", "zero_point_term_to_add_eV": {"r²SCAN+rVV10": 0.02}}, {"quantity": "reverse barrier", "definition": "The energy of the saddle less that of the path's end.", "eV": {"r²SCAN+rVV10": 1.58, "HSE06-D3(BJ)": 1.67, "rev-vdW-DF2": 1.4, "RPBE": 1.13, "r²SCAN+rVV10 on a finer k-mesh": 1.59}, "agreement": "The slab's 3 methods with dispersion span 0.27 eV, or 17% of r²SCAN+rVV10's value.", "zero_point_term_to_add_eV": {"r²SCAN+rVV10": -0.01}}, {"quantity": "largest rise", "definition": "Each method's own largest rise from one state to a later one, between the reactants and the products, among the states that it calculated. In r²SCAN+rVV10 it's from the adsorbed complex to the saddle.", "eV": {"r²SCAN+rVV10": 0.68, "HSE06-D3(BJ)": 1.03, "rev-vdW-DF2": 0.7, "RPBE": 1.27, "r²SCAN+rVV10 on a finer k-mesh": 0.67}, "agreement": "The slab's 3 methods with dispersion span 0.35 eV, or 51% of r²SCAN+rVV10's value.", "zero_point_term_to_add_eV": {"r²SCAN+rVV10": 0.0}}, {"quantity": "adsorption energy", "definition": "The energy of the adsorbed complex less that of the reactants apart. It's negative where the gas binds, before it reacts. Only places near the reacting sites were searched.", "eV": {"r²SCAN+rVV10": -0.28, "HSE06-D3(BJ)": -0.22, "rev-vdW-DF2": -0.23, "RPBE": 0.23, "r²SCAN+rVV10 on a finer k-mesh": -0.28}, "agreement": "The slab's 3 methods with dispersion agree on the sign, and span 0.06 eV, or 21% of r²SCAN+rVV10's value. RPBE, without dispersion, has the opposite sign to r²SCAN+rVV10.", "zero_point_term_to_add_eV": {"r²SCAN+rVV10": 0.02}}, {"quantity": "reaction energy", "definition": "The energy of the path's end less that of the reactants apart. It's negative where the step releases energy. The product is the minimum in which this path ends, and may not be the lowest.", "eV": {"r²SCAN+rVV10": -1.18, "HSE06-D3(BJ)": -0.86, "rev-vdW-DF2": -0.93, "RPBE": 0.14, "r²SCAN+rVV10 on a finer k-mesh": -1.19}, "agreement": "The slab's 3 methods with dispersion agree on the sign, and span 0.32 eV, or 27% of r²SCAN+rVV10's value. RPBE, without dispersion, has the opposite sign to r²SCAN+rVV10.", "zero_point_term_to_add_eV": {"r²SCAN+rVV10": 0.03}}], "rate_constants": {"about": "log₁₀ of rates in s⁻¹ over one saddle at one site, by harmonic transition-state theory. Each takes its method's energies, and r²SCAN+rVV10's quantum vibrations of the atoms that the zero-point terms cover, with those under 50 cm⁻¹ raised to that. The spread is that of the methods with dispersion. It isn't the whole error, since tunnelling, other paths, anharmonic motion and the other atoms' entropy are left out. None is given where a barrier is too low for the theory, or from a molecule that the method binds by under 3kT. They haven't been checked against measurements, and aren't rates of growth or etching.", "tables": [{"of": "From the gas over the saddle. It's for a free site and an ideal gas at 1 Torr, and holds while adsorbed molecules mostly desorb again. None is given where they would mostly fill the site.", "rates": [{"celsius": 25, "log10_per_second": {"r²SCAN+rVV10": -5.7, "HSE06-D3(BJ)": -12.4, "rev-vdW-DF2": -6.7, "RPBE": -20.3}, "spread_in_decades": 6.7}, {"celsius": 250, "log10_per_second": {"r²SCAN+rVV10": -2.3, "HSE06-D3(BJ)": -6.2, "rev-vdW-DF2": -3.0, "RPBE": -10.7}, "spread_in_decades": 3.9}, {"celsius": 600, "log10_per_second": {"r²SCAN+rVV10": -0.4, "HSE06-D3(BJ)": -2.7, "rev-vdW-DF2": -0.8, "RPBE": -5.4}, "spread_in_decades": 2.3}]}, {"of": "From the adsorbed complex over the saddle. The molecule can desorb instead, so this doesn't rank gases by how readily they react.", "rates": [{"celsius": 25, "log10_per_second": {"r²SCAN+rVV10": -0.1, "HSE06-D3(BJ)": -5.9, "rev-vdW-DF2": -0.4, "RPBE": null}, "spread_in_decades": 5.8}, {"celsius": 250, "log10_per_second": {"r²SCAN+rVV10": 4.9, "HSE06-D3(BJ)": 1.6, "rev-vdW-DF2": 4.7, "RPBE": null}, "spread_in_decades": 3.3}, {"celsius": 600, "log10_per_second": {"r²SCAN+rVV10": 7.5, "HSE06-D3(BJ)": null, "rev-vdW-DF2": null, "RPBE": null}}]}, {"of": "Backwards from the path's end over the saddle.", "rates": [{"celsius": 25, "log10_per_second": {"r²SCAN+rVV10": -14.0, "HSE06-D3(BJ)": -15.4, "rev-vdW-DF2": -10.8, "RPBE": -6.3}, "spread_in_decades": 4.6}, {"celsius": 250, "log10_per_second": {"r²SCAN+rVV10": -2.4, "HSE06-D3(BJ)": -3.2, "rev-vdW-DF2": -0.6, "RPBE": 1.9}, "spread_in_decades": 2.6}, {"celsius": 600, "log10_per_second": {"r²SCAN+rVV10": 3.7, "HSE06-D3(BJ)": 3.2, "rev-vdW-DF2": 4.8, "RPBE": 6.3}, "spread_in_decades": 1.6}]}]}, "states": {"about": "All of these are r²SCAN+rVV10's, unless a key names another method. An atom's number is its place in the cell, and a bonded neighbour is any atom within about 1.3 times the sum of the covalent radii, which at a saddle can be a mere contact. Energies count from the surface before the step, with any arriving gas far away. An imaginary wavenumber is from DFT's curvature along a direction that the optimiser's model gave, so its size is roughly a lower limit. A slab's gap and edges are those of the whole thin slab at its k-points, surface states and underside included, so they aren't the material's own. Those points omit Γ, so they can overstate even the slab's gap, and serve only to compare states. Where a molecule has no bound empty level, its LUMO is a state of its box. The dipole is the whole cell's, and is positive where its positive end is on top. Bader's charges are left out where their basins were doubtful, and on a slab with covalent bonds between like atoms, where their signs can mislead. Hirshfeld's are on another scale, and are usually several times smaller. ", "in_order": [{"state": "the surface before the step", "is": "a minimum", "lengths_Å": {"Si49–Si56": 2.35}, "bonded_neighbours_Å": {"Si49": "F73 1.61, Si56 2.35, Si58 2.35, Si46 2.36", "Si56": "F80 1.60, Si53 2.34, Si49 2.35, Si38 2.36"}, "hirshfeld_charges_e": {"Si49": 0.18, "Si56": 0.18}, "gap_eV": {"r²SCAN+rVV10": 2.0, "HSE06-D3(BJ)": 2.43}, "band_edges_from_the_vacuum_eV": {"r²SCAN+rVV10": {"highest_filled": -7.02, "lowest_empty": -5.02}, "HSE06-D3(BJ)": {"highest_filled": -7.36, "lowest_empty": -4.93}}, "dipole_e_Å": -1.22}, {"state": "the arriving gas", "is": "a molecule of Cl₂", "lengths_Å": {"Cl85–Cl86": 1.99}, "bonded_neighbours_Å": {"Cl85": "Cl86 1.99", "Cl86": "Cl85 1.99"}, "hirshfeld_charges_e": {"Cl85": 0.0, "Cl86": 0.0}, "homo_lumo_gap_eV": {"r²SCAN+rVV10": 3.5, "HSE06-D3(BJ)": 4.8}}, {"state": "the adsorbed complex", "is": "a minimum off the path, the lowest that was found with the gas whole, which may lie at another site", "energy_eV": -0.28, "lengths_Å": {"Cl85–Cl86": 1.99, "Cl86–Si56": 3.61, "Cl85–Si49": 3.64}, "bonded_neighbours_Å": {"Si49": "F73 1.60, Si58 2.35, Si56 2.35, Si46 2.36", "Si56": "F80 1.60, Si53 2.35, Si49 2.35, Si38 2.37", "Cl85": "Cl86 1.99", "Cl86": "Cl85 1.99"}, "hirshfeld_charges_e": {"Si49": 0.16, "Si56": 0.16, "Cl85": 0.05, "Cl86": 0.05}, "gap_eV": {"r²SCAN+rVV10": 1.99, "HSE06-D3(BJ)": 2.43}, "dipole_e_Å": -1.11}, {"state": "the path's start", "is": "a minimum", "energy_eV": 0.34, "lengths_Å": {"Cl85–Cl86": 2.31, "Si49–Cl85": 5.27, "Si56–Cl86": 2.28, "Si49–Si56": 2.34}, "other_bonds_since_the_reactants": "Si53–Cl86 formed"}, {"state": "the saddle", "is": "a saddle", "energy_eV": 0.41, "lengths_Å": {"Cl85–Cl86": 2.48, "Si49–Cl85": 4.22, "Si56–Cl86": 2.13, "Si49–Si56": 2.32}, "bonded_neighbours_Å": {"Si49": "F73 1.60, Si56 2.32, Si58 2.33, Si46 2.34", "Si56": "F80 1.60, Cl86 2.13, Si49 2.32, Si38 2.38", "Cl85": "Cl86 2.48", "Cl86": "Si56 2.13, Si53 2.30, Cl85 2.48"}, "hirshfeld_charges_e": {"Si49": 0.17, "Si56": 0.23, "Cl85": -0.33, "Cl86": 0.14}, "gap_eV": {"r²SCAN+rVV10": 1.24, "HSE06-D3(BJ)": 1.6}, "dipole_e_Å": -1.88, "other_bonds_since_the_reactants": "Si53–Cl86 formed, and Si53–Si56 parted"}, {"state": "the path's end", "is": "a minimum", "energy_eV": -1.18, "lengths_Å": {"Cl85–Cl86": 3.44, "Si49–Cl85": 2.16, "Si56–Cl86": 2.27, "Si49–Si56": 2.31}, "bonded_neighbours_Å": {"Si49": "F73 1.64, Cl85 2.16, Si56 2.31, Si58 2.35, Si46 2.48", "Si56": "F80 1.59, Cl86 2.27, Si49 2.31, Si38 2.38", "Cl85": "Si49 2.16", "Cl86": "Si53 2.17, Si56 2.27"}, "hirshfeld_charges_e": {"Si49": 0.14, "Si56": 0.24, "Cl85": -0.13, "Cl86": 0.11}, "gap_eV": {"r²SCAN+rVV10": 1.8, "HSE06-D3(BJ)": 2.24}, "dipole_e_Å": -1.2, "other_bonds_since_the_reactants": "Si53–Cl86 formed, and Si53–Si56 parted"}]}, "structures": {"about": "Positions in Å of the reacting groups and the atoms that hold them, with the vacuum along +z. The minima and saddles are r²SCAN+rVV10's. The slab is periodic in its plane, so two bonded atoms may be printed a cell apart.", "the path's start": "Si38 3.78 6.76 12.96; Si46 5.78 2.71 12.94; Si49 5.79 4.02 14.88; Si53 1.79 4.00 14.97; Si56 4.01 5.54 15.00; Si58 7.68 5.41 14.89; F73 5.78 3.05 16.16; F80 4.53 6.83 15.81; Cl85 2.93 5.16 19.15; Cl86 2.86 4.91 16.86", "the saddle": "Si38 3.78 6.79 12.97; Si46 5.79 2.71 12.93; Si49 5.85 4.01 14.87; Si53 1.67 3.92 14.94; Si56 4.20 5.64 15.01; Si58 7.71 5.41 14.90; F73 5.78 3.01 16.12; F80 4.71 6.92 15.80; Cl85 4.37 5.39 18.58; Cl86 3.02 4.81 16.58", "the path's end": "Si38 3.84 6.76 12.97; Si46 5.80 2.84 13.03; Si49 5.89 3.91 15.26; Si53 1.43 3.83 14.91; Si56 4.37 5.63 14.99; Si58 7.63 5.43 14.86; F73 5.71 2.33 15.66; F80 4.57 6.87 15.96; Cl85 6.04 4.39 17.36; Cl86 2.76 4.77 16.34"}, "notes_on_the_results": {"doubts": ["The path's start lies 0.62 eV above the adsorbed complex. No path up to it was converged, so a higher saddle may lie there.", "By the path's end, Si53–Si56 parted too. The search didn't ask for that, and the energies include it."]}, "run_times": ["r²SCAN+rVV10 relaxation in VASP, with the learned potential PET-MAD choosing the steps (84 atoms): 653 s on 16 vCPUs (AMD EPYC).", "r²SCAN+rVV10 single point in VASP, after a rough start in RPBE, 20 runs (84 to 86 atoms): 261 to 5,295 s each on 32 vCPUs (AMD EPYC, Intel Xeon).", "search for the step's paths with the learned potential PET-MAD and D3(BJ), 2 runs (86 atoms): 1,526 to 2,512 s each on 16 vCPUs (AMD EPYC).", "starts for a second search with the learned potential PET-MAD and D3(BJ), 2 runs (86 atoms): 174 to 193 s each on 8 vCPUs (AMD EPYC, Intel Xeon).", "searches for saddles and their ends with a learned potential, and not DFT, 2 runs (86 atoms): 153 to 212 s each on one shared H100.", "r²SCAN+rVV10 relaxation in VASP, with the learned potential PET-MAD choosing the steps, 8 runs (84 to 86 atoms): 404 to 1,584 s each on 32 vCPUs (AMD EPYC, Intel Xeon).", "r²SCAN+rVV10 relaxation of a molecule in VASP, with the learned potential PET-MAD choosing the steps (2 atoms): 92 s on 8 vCPUs (AMD EPYC).", "r²SCAN+rVV10 single point of a molecule in VASP, after a rough start in RPBE, 2 runs (2 atoms): 100 to 130 s each on 8 vCPUs (AMD EPYC).", "r²SCAN+rVV10 search for saddles and their ends in VASP, with the learned potential PET-MAD choosing the steps, 2 runs (86 atoms): 33,390 to 46,817 s each on 32 vCPUs (AMD EPYC).", "search for the lowest product with the learned potential PET-MAD and D3(BJ) (86 atoms): 186 s on 16 vCPUs (Intel Xeon).", "rev-vdW-DF2 single point of a molecule in VASP, after a rough start in RPBE (2 atoms): 137 s on 8 vCPUs (AMD EPYC).", "RPBE single point of a molecule in VASP, after a rough start in RPBE (2 atoms): 50 s on 8 vCPUs (AMD EPYC).", "HSE06-D3(BJ) single point of a molecule in VASP, after a rough start in RPBE (2 atoms): 31 s on 8 vCPUs (AMD EPYC).", "rev-vdW-DF2 single point in VASP, after a rough start in RPBE, 8 runs (84 to 86 atoms): 227 to 837 s each on 16 vCPUs (AMD EPYC, Intel Xeon).", "RPBE single point in VASP, after a rough start in RPBE, 8 runs (84 to 86 atoms): 195 to 864 s each on 16 vCPUs (AMD EPYC, Intel Xeon).", "HSE06-D3(BJ) single point in VASP, after a rough start in RPBE, 8 runs (84 to 86 atoms): 898 to 8,473 s each on 32 vCPUs (AMD EPYC, Intel Xeon).", "r²SCAN+rVV10 force constants by finite differences in VASP, 7 runs (84 to 86 atoms): 4,189 to 7,050 s each on 32 vCPUs (AMD EPYC, Intel Xeon).", "r²SCAN+rVV10 force constants by finite differences in VASP (2 atoms): 271 s on 8 vCPUs (AMD EPYC).", "single points on a second search's paths with the learned potential PET-MAD and D3(BJ) (86 atoms): 44 s on 4 vCPUs (Intel Xeon).", "search for open lines to the bond with the learned potential PET-MAD and D3(BJ) (86 atoms): 567 s on 16 vCPUs (AMD EPYC).", "r²SCAN+rVV10 search for a direct attack in VASP, with the learned potential PET-MAD choosing the steps (86 atoms): 5,997 s on 32 vCPUs (AMD EPYC).", "search for an intact product with the learned potential PET-MAD and D3(BJ) (86 atoms): 484 s on 16 vCPUs (AMD EPYC)."]}